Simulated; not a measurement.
{"formula": "CaLa5Au6", "space_group": "Immm", "property": "electric field gradients and quadrupole couplings", "method": {"name": "r²SCAN", "program": "dft", "known_error": "These runs use's own PAW data, which differ from the ground state's."}, "notes": ["The gradients are for atoms at rest. Vzz is the tensor's principal value of largest size. A coupling is the size of eQVzz/h, for the isotope's tabulated quadrupole moment Q (Stone, IAEA, INDC(NDS)-0833, 2021). A site's number counts its element's sites in the structure's order.", "Spin–orbit coupling is left out, which can move the gradients at and beside Au. In our tests it moved some heavy elements' by next to nothing, and Bi's in Bi₂Se₃ by over half."], "caution": "Some of these results are doubtful; see the notes after them.", "structure": {"cell": {"a": 5.315, "b": 7.483, "c": 15.924}, "sites": [["Ca", "2a", 0, 0, 0], ["La", "2d", 0.5, 0, 0.5], ["La", "4i", 0, 0, 0.331], ["La", "4j", 0.5, 0, 0.1599], ["Au", "4h", 0, 0.2414, 0.5], ["Au", "8l", 0, 0.2537, 0.1679]], "relaxed_in": "r²SCAN", "starting_structure": "a calculated one from the Alexandria database"}, "values": {"sites": {"Ca": {"Vzz_1e21_V_per_m2": -0.28, "asymmetry": 0.65, "isotope": "43Ca", "quadrupole_coupling_size_MHz": 0.276, "highest_NQR_line_MHz": 0.056}, "La1": {"Vzz_1e21_V_per_m2": 3.25, "asymmetry": 0.67, "isotope": "139La", "quadrupole_coupling_size_MHz": 16.2, "highest_NQR_line_MHz": 3.31}, "La2": {"Vzz_1e21_V_per_m2": 0.8, "asymmetry": 0.61, "isotope": "139La", "quadrupole_coupling_size_MHz": 4.01, "highest_NQR_line_MHz": 0.826}, "La3": {"Vzz_1e21_V_per_m2": 1.67, "asymmetry": 0.84, "isotope": "139La", "quadrupole_coupling_size_MHz": 8.32, "highest_NQR_line_MHz": 1.65}, "Au1": {"Vzz_1e21_V_per_m2": 2.47, "asymmetry": 0.85, "Vzz_axis": "along c", "isotope": "197Au", "quadrupole_coupling_size_MHz": 32.7, "highest_NQR_line_MHz": 18.2}, "Au2": {"Vzz_1e21_V_per_m2": -3.83, "asymmetry": 0.44, "Vzz_axis": "along its bonds to Ca and La", "isotope": "197Au", "quadrupole_coupling_size_MHz": 50.6, "highest_NQR_line_MHz": 26.1}}}, "ground_state": {"method": "r²SCAN", "program": "dft", "energy_above_hull_meV_per_atom": 50, "magnetic_order": "none"}, "notes_on_the_results": {"notes": ["By Löwdin's projections in the DFT code, Au1's d orbitals hold 9.61 electrons, and dxy + dx²−y² − (dxz + dyz)/2 − dz² is +0.02, with z along the axis of Vzz; Au2's d orbitals hold 9.61 electrons, and dxy + dx²−y² − (dxz + dyz)/2 − dz² is −0.02, with z along the axis of Vzz. These counts move charge from anions to cations, so they compare only between sites with like neighbours, and to about 0.03 electron. A positive imbalance makes Vzz more positive, but uneven p orbitals, which aren't counted, often outweigh it.", "The gradient at Au1 and Au2 is less sure than the known error says. Those of linear gold(I) were 11 to 38% too small, and those of square-planar gold(III) up to 1.9 mm/s off, most of all where the measured one is near zero.", "At Ca, La1, La2 and La3, a coarser mesh of k-points may change the gradient by up to a quarter, or by 0.04 × 10²¹ V/m² where it is small.", "Where the asymmetry is near 1, Vzz's sign and axis say little."]}, "run_times": {"this_property": ["r²SCAN single point with electric field gradients (12 atoms, 576 k-points): 3.0 min on 4 vCPUs (Intel Xeon).", "r²SCAN single point with electric field gradients on a coarser k-mesh as a check (12 atoms, 320 k-points): 2.3 min on 4 vCPUs (Intel Xeon).", "r²SCAN single point (12 atoms, 320 k-points): 27 s on 16 vCPUs (AMD EPYC).", "Together these used 28 vCPU-minutes."]}}